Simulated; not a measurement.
{"formula": "YAsS", "space_group": "Pnma", "property": "Bader charges", "method": {"name": "r²SCAN, with Bader's analysis of the density", "program": "our DFT code", "known_error": "In our tests on over 100 crystals, our DFT code's and VASP's mean charges of an element differed by 0.01 e in the median, and by about 0.3 e at most, in perchlorates, where our DFT code's match a calculation with all the electrons."}, "notes": ["A Bader charge is not an oxidation state: in a salt it's usually smaller, and in an alloy it also counts how the atoms share the space.", "Our own script averages the atoms' charges, and gives any maximum of the density on a bond between two like atoms of a non-metal or metalloid to those atoms.", "Electrons between the atoms, as in an electride, count as an atom's unless the density has a maximum there."], "caution": "The crystal's structure or ground state is in some doubt; see the notes after the results.", "structure": {"cell": {"a": 17.009, "b": 3.817, "c": 3.854}, "sites": [["Y", "4c", 0.1458, 0.25, 0.2346], ["As", "4c", 0.0015, 0.25, 0.7151], ["S", "4c", 0.313, 0.25, 0.237]], "relaxed_in": "r²SCAN", "starting_structure": "a calculated one from the Open Quantum Materials Database"}, "values": {"mean_charges_e": {"Y": 1.94, "As": -0.57, "S": -1.37}, "mean_basin_volumes_Å3": {"Y": 14.3, "As": 22.8, "S": 25.4}}, "ground_state": {"method": "r²SCAN", "program": "our DFT code", "energy_above_hull_meV_per_atom": 0, "magnetic_order": "none"}, "notes_on_the_results": {"notes": ["The remaining notes are on the crystal's structure and ground state.", "The ground state's bands, in r²SCAN, touch or overlap only slightly, and that functional can close a real gap."]}, "run_times": {"this_property": ["Our DFT code, r²SCAN single point with Bader charges (12 atoms, 324 k-points): 16 s on 4 vCPUs (AMD EPYC)."]}}